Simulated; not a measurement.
{"formula": "TlYMo2O8", "space_group": "P-3m1", "property": "spin–orbit splittings at the band edges", "method": {"name": "r²SCAN with spin–orbit coupling", "program": "dft", "known_error": "In our tests on 11 semiconductors with no atom heavier than tellurium, r²SCAN's split-off energies were typically 5% under the measured ones (in Carrier and Wei, arXiv:cond-mat/0403409), while its gaps are usually too narrow, and its spin splittings have had only one test against measurement (Sakano et al., arXiv:1205.3005)."}, "notes": ["The bands, and so the gap, were made self-consistent with spin–orbit coupling, with no atom moved.", "The crystal has an inversion, which with time reversal keeps every level twofold, so no band's spins are split.", "The remaining notes are on the crystal's structure and ground state.", "In a wide-gap oxide of Ti, V, Nb, Ta, Mo or W, the gap in r²SCAN is typically 0 to 15% below the measured edge of absorption, by our tests."], "caution": "The crystal's structure or ground state is in some doubt; see the notes after the results.", "values": {"r²SCAN_gap_without_the_coupling_eV": 4.22, "r²SCAN_gap_with_the_coupling_eV": 4.18, "valence_top_at": "A", "conduction_bottom_at": "A", "valence_spin_splitting_meV": 0, "valence_spin_splitting_coefficient_α_eV_Å": 0, "conduction_spin_splitting_meV": 0, "conduction_spin_splitting_coefficient_α_eV_Å": 0}, "structure": {"cell": {"a": 5.976, "c": 7.553}, "sites": [["Tl", "1a", 0, 0, 0], ["Y", "1b", 0, 0, 0.5], ["Mo", "2d", "1/3", "2/3", 0.2399], ["O", "2d", "1/3", "2/3", 1.0122], ["O", "6i", 0.1705, 0.8295, 0.3167]], "relaxed_in": "r²SCAN", "starting_structure": "a calculated one from the Open Quantum Materials Database"}, "ground_state": {"method": "r²SCAN", "program": "dft", "energy_above_hull_meV_per_atom": 20, "magnetic_order": "none"}, "notes_on_the_results": {"notes": ["Without the coupling, neither edge is a threefold level that lies clear of the other bands, so no split-off energy is given.", "The remaining notes are on the crystal's structure and ground state.", "The crystal lies 20 meV per atom above another structure of this formula, one built by analogy with a form of TlNdMo₂O₈, in space group P4/nnc."]}, "run_times": {"this_property": ["r²SCAN+SOC single point with band energies (12 atoms, 36 k-points, with a search for the band edges over many further k-points): 5 s on 16 vCPUs (AMD EPYC)."]}}